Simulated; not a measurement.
{"formula": "WTe2", "space_group": "P6_3/mmc", "property": "effective masses", "method": {"name": "r²SCAN+rVV10 without spin–orbit coupling or phonons, as the bare bands' conductivity masses, averaged over each edge's carriers at 300 K", "program": "The DFT code and BoltzTraP2 26.3.1", "known_error": "In our tests against HSE06 with spin–orbit coupling, r²SCAN's mean masses were 8% off for the electrons of 12 semiconductors and 13% off for the holes of nine, which were mostly too light."}, "notes": ["A carrier's mass is the harmonic mean over directions.", "The distance to the next band is the least at one k-point, among the states within 0.1 eV of the edge.", "Spin–orbit coupling on its heavy atoms can change the masses markedly.", "Coordinates of k are in the reciprocal axes of the conventional cell.", "The remaining notes are on the crystal's structure and ground state.", "A real form can lie above another if it is made at high pressure or temperature. DFT can also misrank two forms, as r²SCAN puts rutile above anatase, and hcp Co above bcc.", "Without spin–orbit coupling, a narrow gap in r²SCAN+rVV10 of a compound of Sb, Te, Hg or Tl can be too wide as well as too narrow.", "With spin–orbit coupling a gap in r²SCAN+rVV10 is usually too narrow, so it needn't be nearer the real one than the gap without."], "caution": "The crystal's structure or ground state is in some doubt; see the notes after the results.", "structure": {"cell": {"a": 3.539, "c": 14.211}, "sites": [["W", "2c", "1/3", "2/3", 0.25], ["Te", "4f", "1/3", "2/3", 0.6234]], "relaxed_in": "r²SCAN+rVV10", "starting_structure": "a calculated one from the Materials Project"}, "values": {"electron_mass_mₑ": 0.46, "electron_masses_by_direction_mₑ": {"in the ab plane": 0.45, "along c": 0.49}, "electron_density_of_states_mass_mₑ": 1.5, "effective_density_of_conduction_states_at_300_K_per_cm3": 4.8e+19, "conduction_bottom_at": "near k = (0.2, 0.19, 0)", "distance_to_the_next_conduction_band_eV": 0.53, "hole_mass_mₑ": 0.69, "hole_masses_by_direction_mₑ": {"in the ab plane": 0.57, "along c": 1.2}, "hole_density_of_states_mass_mₑ": 1.2, "effective_density_of_valence_states_at_300_K_per_cm3": 3.3e+19, "valence_top_at": "K", "distance_to_the_next_valence_band_eV": 0.11}, "ground_state": {"method": "r²SCAN+rVV10", "program": "dft", "energy_above_hull_meV_per_atom": 30, "magnetic_order": "none"}, "notes_on_the_results": {"notes": ["The remaining notes are on the crystal's structure and ground state.", "The crystal lies 30 meV per atom above another structure of this formula, one from the Materials Project in space group Pmn2_1."]}, "run_times": {"this_property": ["r²SCAN+rVV10 single point with band energies, 3 runs (6 atoms, 98 k-points): from 12 s (bands at 90 k-points) to 16 s (bands at 38 k-points) on 4 vCPUs (Intel Xeon), summing to 41 s.", "r²SCAN+rVV10 single point with band energies, 4 runs (6 atoms, 98 k-points): from 5 s (bands at 239 k-points) to 14 s (bands at 320 k-points) on 16 vCPUs, summing to 37 s.", "BoltzTraP2, band interpolation and Boltzmann transport (6 atoms, 4 bands, 517 irreducible k-points): 34 s on 4 vCPUs (Intel Xeon).", "Together these used 15 vCPU-minutes."]}}